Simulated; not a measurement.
{"formula": "BN", "space_group": "R3m", "property": "one free layer's structure and bands, and the energy to peel it off the crystal", "method": {"name": "r²SCAN+rVV10, with HSE06 for the gap that is marked so", "program": "dft", "known_error": "In our tests its exfoliation energies lay within the wide scatter of measurements for three crystals and 35% under the one measurement for a fourth, the gaps of 11 monolayers were on average a fifth narrower than tunnelling spectra give on a substrate (which itself narrows them), and the ionisation energies of three dichalcogenides were within 0.15 eV of the usual values on a substrate, so that with the narrow gaps their affinities came out 0.4 to 0.6 eV too large, while wide-gap BN's ionisation energy was 1.5 eV too small. Those tests were all without HSE06."}, "notes": ["The layer's values leave out spin–orbit coupling.", "The shortest contact between the crystal's layers is B–N.", "The layer was relaxed with about 14 Å of vacuum between its images, keeping its symmetry, and wasn't tested for distortions or unstable vibrations. Its cell is converged to about 0.3% by its stress, with any steps made between relaxations in fixed cells.", "The space group and the ground state are the bulk crystal's, as are the sizes of the errors in the later notes, though their warnings about the method hold for the layer too.", "The remaining notes are on the crystal's structure and ground state.", "The gap in r²SCAN+rVV10 is typically 20 to 30% too narrow, by our tests."], "caution": "Some of these results are doubtful; see the notes after them.", "structure": {"free_layer": {"layer_group_in_its_standard_setting": "p-6m2", "cell": {"a": 2.5, "b": 2.5, "gamma": 120.0}, "columns": ["element", "x", "y", "height_Å"], "atoms": [["B", 0.3333, 0.6667, 0.0], ["N", 0.6667, 0.3333, 0.0]], "relaxed_in": "r²SCAN+rVV10"}, "bulk_crystal": {"cell": {"a": 2.5, "c": 9.759}, "sites": [["B", "3a", 0, 0, 0], ["N", "3a", 0, 0, 0.333]], "relaxed_in": "r²SCAN+rVV10", "starting_structure": "a calculated one from the Open Quantum Materials Database"}}, "values": {"exfoliation_energy_meV_per_Å2": 22.1, "exfoliation_energy_meV_per_atom": 60, "layer_band_gap_eV": 5.2, "layer_gap_is_direct": false, "layer_least_direct_gap_eV": 5.36, "layer_valence_top_at": "K", "layer_conduction_bottom_at": "Γ", "layer_band_gap_hse06_eV": 5.65, "layer_ionisation_energy_eV": 6.04, "layer_electron_affinity_eV": 0.84, "layer_magnetic_order": "none", "layer_thickness_between_outermost_nuclei_Å": 0.0, "layer_strain_when_freed_percent": 0.0, "layer_spacing_in_the_crystal_Å": 3.25, "shortest_contact_between_layers_Å": 3.25}, "ground_state": {"method": "r²SCAN+rVV10", "program": "dft", "energy_above_hull_meV_per_atom": 0, "magnetic_order": "none"}, "notes_on_the_results": {"notes": ["Where the edges lie is less sure than the gap, since other valleys may come close.", "In HSE06, by the DFT code, at the same positions and without spin–orbit coupling, the layer's gap is 5.65 eV, indirect by 0.46 eV. The crystal's gap in HSE06 is 5.40 eV.", "The lowest empty level lies so near the vacuum's that it may be a diffuse state, which spreads out from the layer's faces. Its depth, and so the gap and the affinity, can depend much on the functional.", "The remaining notes are on the crystal's structure and ground state.", "The crystal's relaxation began in space group Cm with 2 atoms in the primitive cell, and ended within 0.03 Å of the higher symmetry of space group R3m."]}, "run_times": {"this_property": ["r²SCAN+rVV10 single point, 4 runs (2 atoms): from 4 s to 6 s (both of those: 9×9×9 k-mesh) on 4 vCPUs (AMD EPYC), summing to 19 s.", "r²SCAN+rVV10 relaxation in a fixed cell, 2 runs (2 atoms, 81 k-points, cell with vacuum, 2 steps): 5 to 6 s each on 4 vCPUs (AMD EPYC).", "r²SCAN+rVV10 single point with band energies, 2 runs (2 atoms, 81 k-points, cell with vacuum): 6 s (bands at 79 k-points) and 6 s (bands at 9 k-points) on 4 vCPUs (AMD EPYC).", "HSE06 single point with band energies, 2 runs (2 atoms): 6 s (128 k-points, bands at 2 k-points, cell with vacuum) and 6 s (300 k-points, bands at 8 k-points) on 16 vCPUs (AMD EPYC).", "Together these used 6.0 vCPU-minutes."]}}